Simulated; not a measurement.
{"material": "Hf₅Ga₃ on SiGe(001)", "family": "metallic compounds on silicon and germanium", "design": {"semiconductor": "SiGe", "face": "(001)", "contact": "Hf5Ga3"}, "name": "Hf₅Ga₃ on SiGe(001)", "semiconductor": "SiGe", "semiconductor_face": "(001)", "contact": "Hf5Ga3", "contact_structure": "relaxed from COD 1523286", "contact_space_group": "P6_3/mcm", "spin": "none, so any magnetic order is left out", "terminating_element": null, "segregated_element": null, "method": "Periodic cells of alternating semiconductor and contact, each with two interfaces and its own orientation of the contact, which takes the strain. The learned potential PET-MAD chose each cell's endings and arrangement. Our DFT code then relaxed all but the semiconductor's middle in r²SCAN (PAW, 480 eV). A barrier joins r²SCAN's Fermi level to the bulk's HSE06 band edges through the electrostatic potential in that middle, with spin–orbit coupling in the valence edge. It and the interface energy are means of the cell's two interfaces. The interface energy is against the bulk semiconductor and the strained contact, whose strain energy is the learned potential's, at the chemical potentials given, which are in the middle of any range that is left free, and against the pure element for any added atoms. That with no reservoir has each cell at the potentials that favour it least, of those that the two crystals allow. A relaxation has settled once its forces are under 0.12 eV/Å and the next step promises under 0.03 eV, or once they are under 0.35 eV/Å and two steps have gained under 0.03 eV.", "check_against_measurements": {"summary": "This method failed its comparison with measurements on such contacts. Against published barriers of 12 compound contacts on Si and Ge, half of them sputtered nitrides and most with one reading, it was 0.30 eV off (root mean square). The difference between two contacts was 0.36 eV off, which is worse than the 0.26 eV of predicting none, and had the right sign in only 7 of 18 pairs that differ by 0.2 eV or more. Three of the nitrides, including the worst miss, had an amorphous layer at the interface, which the calculation lacks, but it fails without them too. SiGe and interface energies are unchecked. So these values are this method's, and aren't known to be a real contact's.", "properties": {}}, "notes": ["every interface is clean and at 0 K; the search lets the outer 3 to 4 Å of each crystal mix, which for a reactive metal can take up most or all of the contact, as that may be only 11 Å thick", "the search is short and can miss the lowest arrangement, and the barriers have no image lowering or band bending", "the k-mesh is shifted to leave out the zone's centre, so states at a band's very edge aren't sampled; a negative barrier means that the Fermi level lies in the band, and its size is rough", "VASP supplied the band edges' small steps from the k-mesh to the true extrema, and the spin–orbit shift", "SiGe is an ordered crystal, which stands for the alloy with equal parts"], "caution": "Some of these results are doubtful; see the notes after them.", "electron_barrier_eV": 0.5, "hole_barrier_eV": 0.54, "hse06_band_gap_eV": 1.03, "interface_energy_J_per_m2": 0.39, "interface_energy_with_no_reservoir_J_per_m2": 0.68, "values_are": "means over the cells", "cells_without_a_result": 0, "barrier_standard_error_eV": 0.16, "barrier_standard_error_is": "from these cells' scatter", "chemical_potentials_against_the_elements_eV": {"Si": 0.01, "Ge": 0.01, "Hf": -0.41, "Ga": -0.69}, "cells": [{"contact_face": "(10-10)", "contact_strains_percent": [4.5, -2.4], "area_angstrom2": 92.2, "formula": "Ga26Ge48Hf54Si53", "electron_barrier_eV": 0.65, "hole_barrier_eV": 0.38, "interface_energy_J_per_m2": 0.29, "rough_electron_barriers_at_the_semiconductors_upper_and_lower_faces_from_the_field_in_its_middle_eV": [0.6, 0.7], "depth_of_the_deepest_atom_whose_bonding_differs_from_the_bulks_angstrom": 4.2, "k_mesh": [6, 2, 1], "largest_force_eV_per_angstrom": 0.065, "relaxation_settled": true, "thickest_mixed_layer_angstrom": 2.3, "contact_atoms": 80, "contact_atoms_over_3.6_angstrom_from_the_semiconductors": 52, "structure_from_the_learned_potential": {"lattice_angstrom": [[3.921, 3.921, 0.0], [-11.762, 11.762, 0.0], [-2.107, 4.657, 39.813]], "species": ["Ga", "Ga", "Ga", "Ga", "Hf", "Hf", "Hf", "Hf", "Hf", "Hf", "Hf", "Hf", "Si", "Ga", "Si", "Hf", "Hf", "Hf", "Ga", "Hf", "Si", "Si", "Si", "Ge", "Si", "Ge", "Ge", "Hf", "Ge", "Ge", "Ge", "Si", "Si", "Si", "Si", "Si", "Si", "Ge", "Ge", "Ge", "Ge", "Ge", "Ge", "Si", "Si", "Si", "Si", "Si", "Si", "Ge", "Ge", "Ge", "Ge", "Ge", "Ge", "Si", "Si", "Si", "Si", "Si", "Si", "Ge", "Ge", "Ge", "Ge", "Ge", "Ge", "Si", "Si", "Si", "Si", "Si", "Si", "Ge", "Ge", "Ge", "Ge", "Ge", "Ge", "Si", "Si", "Si", "Si", "Si", "Si", "Ge", "Ge", "Ge", "Ge", "Ge", "Ge", "Si", "Si", "Si", "Si", "Si", "Si", "Ge", "Ge", "Ge", "Ge", "Ge", "Ge", "Si", "Si", "Si", "Si", "Si", "Si", "Ge", "Ge", "Hf", "Ge", "Ge", "Ge", "Ge", "Si", "Si", "Si", "Si", "Hf", "Si", "Hf", "Hf", "Hf", "Hf", "Hf", "Hf", "Hf", "Hf", "Ga", "Ga", "Hf", "Ga", "Hf", "Ga", "Hf", "Hf", "Hf", "Hf", "Hf", "Hf", "Hf", "Hf", "Hf", "Ga", "Ga", "Ga", "Ga", "Ga", "Ga", "Ga", "Ga", "Hf", "Hf", "Hf", "Hf", "Hf", "Hf", "Hf", "Hf", "Ga", "Ga", "Ga", "Ga", "Hf", "Hf", "Hf", "Hf", "Hf", "Hf", "Hf", "Hf", "Hf", "Hf", "Hf", "Hf", "Ga", "Ga", "Ga", "Ga"], "cartesian_positions_angstrom": [[-8.204, 8.346, -15.346], [-2.684, 6.754, -15.358], [-8.579, 12.656, -15.316], [-2.324, 2.442, -15.198], [-5.439, 7.584, -15.033], [-3.467, 9.518, -14.985], [0.435, 1.691, -14.817], [2.417, 3.631, -14.786], [-6.69, 10.766, -14.337], [-4.18, 4.335, -14.31], [-10.054, 10.203, -14.234], [-0.859, 4.871, -14.131], [-5.075, 9.252, -12.878], [-5.805, 5.907, -12.814], [0.842, 3.366, -12.628], [-3.15, 7.206, -12.69], [-8.967, 13.055, -12.626], [-7.792, 7.959, -12.556], [-11.626, 11.772, -12.484], [-1.977, 2.073, -12.366], [-8.32, 10.578, -12.178], [-6.475, 12.293, -12.115], [-2.718, 4.612, -12.007], [-0.617, 6.782, -12.01], [-5.362, 7.721, -11.121], [0.267, 1.76, -10.678], [-7.63, 13.909, -10.466], [-0.398, 4.53, -10.553], [-4.033, 10.126, -10.449], [-3.784, 5.969, -10.223], [-7.866, 9.359, -10.165], [1.778, 5.874, -9.38], [-9.682, 13.642, -9.12], [-2.011, 9.812, -9.094], [-5.884, 9.788, -8.949], [-1.799, 6.018, -8.897], [-9.796, 9.808, -8.898], [1.964, 3.953, -7.816], [-1.953, 3.872, -7.736], [-5.866, 7.809, -7.602], [-9.806, 11.787, -7.586], [-5.944, 11.747, -7.559], [-1.942, 7.938, -7.554], [-7.849, 7.841, -6.235], [-7.875, 11.764, -6.19], [0.05, 7.851, -6.251], [-3.921, 7.843, -6.215], [-0.058, 0.013, -6.28], [0.017, 3.899, -6.317], [-7.841, 9.802, -4.852], [-7.841, 13.722, -4.852], [-3.921, 5.881, -4.852], [-3.921, 9.802, -4.852], [0.0, 1.96, -4.852], [0.0, 5.881, -4.852], [-5.881, 5.881, -3.465], [-5.881, 9.802, -3.465], [1.96, 5.881, -3.465], [-1.96, 5.881, -3.465], [-9.802, 9.802, -3.465], [1.96, 1.96, -3.465], [-5.881, 7.841, -2.079], [-5.881, 11.762, -2.079], [-1.96, 3.921, -2.079], [-1.96, 7.841, -2.079], [-9.802, 11.762, -2.079], [1.96, 3.921, -2.079], [0.0, 7.841, -0.693], [-3.921, 7.841, -0.693], [0.0, 0.0, -0.693], [0.0, 3.921, -0.693], [-3.921, 11.762, -0.693], [-7.841, 11.762, -0.693], [-3.921, 5.881, 0.693], [-3.921, 9.802, 0.693], [0.0, 1.96, 0.693], [0.0, 5.881, 0.693], [-7.841, 9.802, 0.693], [-7.841, 13.722, 0.693], [1.96, 5.881, 2.079], [-1.96, 5.881, 2.079], [-9.802, 9.802, 2.079], [1.96, 1.96, 2.079], [-5.881, 5.881, 2.079], [-5.881, 9.802, 2.079], [-1.96, 3.921, 3.465], [-1.96, 7.841, 3.465], [-9.802, 11.762, 3.465], [1.96, 3.921, 3.465], [-5.881, 7.841, 3.465], [-5.881, 11.762, 3.465], [0.0, 0.0, 4.852], [0.0, 3.921, 4.852], [-3.921, 11.762, 4.852], [-7.841, 11.762, 4.852], [0.0, 7.841, 4.852], [-3.921, 7.841, 4.852], [0.013, 1.951, 6.274], [-0.183, 5.91, 6.244], [-7.691, 9.773, 6.165], [-7.734, 13.714, 6.18], [-3.925, 5.913, 6.339], [-3.921, 9.798, 6.241], [-5.714, 13.555, 7.442], [-2.202, 2.099, 7.612], [-5.844, 9.726, 7.663], [-5.946, 6.004, 7.69], [-9.248, 13.658, 8.031], [-1.995, 6.004, 7.87], [-9.456, 11.481, 8.898], [-6.155, 11.717, 8.897], [-0.052, 1.687, 8.979], [-1.906, 8.157, 9.199], [-6.151, 7.866, 9.208], [-1.878, 3.957, 9.22], [1.458, 3.986, 9.282], [-7.845, 14.71, 9.672], [-4.357, 7.143, 10.798], [-4.735, 11.443, 10.888], [1.141, 5.763, 10.988], [-1.669, 6.249, 10.983], [-10.334, 13.142, 11.154], [-7.655, 12.293, 11.091], [-3.743, 4.415, 11.197], [-9.542, 10.262, 11.332], [-0.37, 3.346, 11.61], [-2.937, 9.454, 11.74], [-6.249, 8.997, 11.77], [2.947, 3.877, 12.01], [-4.199, 6.822, 13.408], [-1.988, 4.742, 13.441], [-1.428, 7.885, 13.442], [-5.069, 11.777, 13.473], [-7.797, 10.639, 13.496], [0.773, 5.869, 13.534], [-7.255, 13.849, 13.563], [-9.954, 12.693, 13.616], [-0.396, 3.1, 15.104], [-6.257, 9.008, 15.104], [2.948, 3.685, 15.207], [-2.96, 9.545, 15.081], [-7.526, 12.215, 15.861], [-1.681, 6.327, 15.815], [-9.474, 10.249, 15.794], [-3.643, 4.368, 15.725], [1.085, 5.553, 16.215], [-4.75, 11.423, 16.17], [-10.314, 13.012, 16.259], [-4.448, 7.11, 16.142], [-1.509, 4.176, 17.648], [-7.343, 10.046, 17.65], [-7.704, 14.382, 17.668], [-1.838, 8.49, 17.644], [-0.701, 1.448, 18.087], [-6.552, 7.302, 18.06], [1.261, 3.412, 18.063], [-4.588, 9.255, 18.017], [-0.019, 6.627, 18.71], [-5.856, 12.492, 18.706], [-9.194, 11.93, 18.725], [-3.339, 6.048, 18.691], [0.968, 1.771, 20.352], [-4.895, 7.63, 20.354], [1.557, 5.052, 20.358], [-4.275, 10.881, 20.35], [-8.041, 14.696, 20.331], [-2.131, 8.777, 20.374], [-1.204, 3.898, 20.37], [-7.035, 9.735, 20.327], [-3.322, 6.056, 22.044], [-9.181, 11.917, 21.944], [-0.015, 6.647, 22.011], [-5.883, 12.516, 21.936], [1.266, 3.406, 22.653], [-4.577, 9.236, 22.682], [-0.711, 1.466, 22.63], [-6.545, 7.292, 22.659], [-1.825, 8.488, 23.111], [-7.717, 14.396, 22.987], [-1.491, 4.211, 23.089], [-7.337, 10.053, 22.997]]}, "structure_relaxed_in_r2scan": {"lattice_angstrom": [[3.921, 3.921, 0.0], [-11.762, 11.762, 0.0], [-2.042, 4.609, 39.697]], "species": ["Ga", "Ga", "Ga", "Ga", "Hf", "Hf", "Hf", "Hf", "Hf", "Hf", "Hf", "Hf", "Si", "Ga", "Si", "Hf", "Hf", "Hf", "Ga", "Hf", "Si", "Si", "Si", "Ge", "Si", "Ge", "Ge", "Hf", "Ge", "Ge", "Ge", "Si", "Si", "Si", "Si", "Si", "Si", "Ge", "Ge", "Ge", "Ge", "Ge", "Ge", "Si", "Si", "Si", "Si", "Si", "Si", "Ge", "Ge", "Ge", "Ge", "Ge", "Ge", "Si", "Si", "Si", "Si", "Si", "Si", "Ge", "Ge", "Ge", "Ge", "Ge", "Ge", "Si", "Si", "Si", "Si", "Si", "Si", "Ge", "Ge", "Ge", "Ge", "Ge", "Ge", "Si", "Si", "Si", "Si", "Si", "Si", "Ge", "Ge", "Ge", "Ge", "Ge", "Ge", "Si", "Si", "Si", "Si", "Si", "Si", "Ge", "Ge", "Ge", "Ge", "Ge", "Ge", "Si", "Si", "Si", "Si", "Si", "Si", "Ge", "Ge", "Hf", "Ge", "Ge", "Ge", "Ge", "Si", "Si", "Si", "Si", "Hf", "Si", "Hf", "Hf", "Hf", "Hf", "Hf", "Hf", "Hf", "Hf", "Ga", "Ga", "Hf", "Ga", "Hf", "Ga", "Hf", "Hf", "Hf", "Hf", "Hf", "Hf", "Hf", "Hf", "Hf", "Ga", "Ga", "Ga", "Ga", "Ga", "Ga", "Ga", "Ga", "Hf", "Hf", "Hf", "Hf", "Hf", "Hf", "Hf", "Hf", "Ga", "Ga", "Ga", "Ga", "Hf", "Hf", "Hf", "Hf", "Hf", "Hf", "Hf", "Hf", "Hf", "Hf", "Hf", "Hf", "Ga", "Ga", "Ga", "Ga"], "cartesian_positions_angstrom": [[-8.315, 8.396, -15.343], [-2.768, 6.812, -15.312], [-8.671, 12.723, -15.281], [-2.404, 2.484, -15.163], [-5.558, 7.631, -15.075], [-3.576, 9.568, -15.023], [0.358, 1.742, -14.843], [2.357, 3.675, -14.821], [-6.803, 10.836, -14.347], [-4.263, 4.38, -14.29], [-10.148, 10.287, -14.267], [-0.938, 4.933, -14.136], [-5.252, 9.296, -12.913], [-5.876, 5.965, -12.84], [0.807, 3.441, -12.656], [-3.314, 7.336, -12.618], [-9.08, 13.126, -12.565], [-7.908, 7.984, -12.59], [-11.761, 11.785, -12.47], [-2.095, 2.136, -12.335], [-8.404, 10.632, -12.157], [-6.555, 12.424, -12.101], [-2.803, 4.711, -11.976], [-0.768, 6.815, -11.952], [-5.579, 7.736, -11.09], [0.274, 1.82, -10.802], [-7.704, 13.966, -10.418], [-0.433, 4.52, -10.567], [-3.795, 9.77, -10.637], [-3.559, 6.182, -10.157], [-7.905, 9.391, -10.199], [1.442, 5.916, -9.233], [-9.744, 13.647, -9.102], [-1.838, 9.829, -9.066], [-5.814, 9.708, -9.093], [-1.584, 5.997, -8.775], [-9.815, 9.817, -8.899], [1.948, 3.963, -7.777], [-1.942, 3.873, -7.664], [-5.861, 7.823, -7.592], [-9.795, 11.781, -7.577], [-5.893, 11.688, -7.648], [-1.906, 7.956, -7.529], [-7.845, 7.839, -6.241], [-7.824, 11.75, -6.225], [0.046, 7.865, -6.207], [-3.91, 7.844, -6.213], [-0.037, 0.013, -6.27], [0.029, 3.875, -6.277], [-7.841, 9.802, -4.852], [-7.841, 13.722, -4.852], [-3.921, 5.881, -4.852], [-3.921, 9.802, -4.852], [0.0, 1.96, -4.852], [0.0, 5.881, -4.852], [-5.881, 5.881, -3.465], [-5.881, 9.802, -3.465], [1.96, 5.881, -3.465], [-1.96, 5.881, -3.465], [-9.802, 9.802, -3.465], [1.96, 1.96, -3.465], [-5.881, 7.841, -2.079], [-5.881, 11.762, -2.079], [-1.96, 3.921, -2.079], [-1.96, 7.841, -2.079], [-9.802, 11.762, -2.079], [1.96, 3.921, -2.079], [0.0, 7.841, -0.693], [-3.921, 7.841, -0.693], [0.0, 0.0, -0.693], [0.0, 3.921, -0.693], [-3.921, 11.762, -0.693], [-7.841, 11.762, -0.693], [-3.921, 5.881, 0.693], [-3.921, 9.802, 0.693], [0.0, 1.96, 0.693], [0.0, 5.881, 0.693], [-7.841, 9.802, 0.693], [-7.841, 13.722, 0.693], [1.96, 5.881, 2.079], [-1.96, 5.881, 2.079], [-9.802, 9.802, 2.079], [1.96, 1.96, 2.079], [-5.881, 5.881, 2.079], [-5.881, 9.802, 2.079], [-1.96, 3.921, 3.465], [-1.96, 7.841, 3.465], [-9.802, 11.762, 3.465], [1.96, 3.921, 3.465], [-5.881, 7.841, 3.465], [-5.881, 11.762, 3.465], [0.0, 0.0, 4.852], [0.0, 3.921, 4.852], [-3.921, 11.762, 4.852], [-7.841, 11.762, 4.852], [0.0, 7.841, 4.852], [-3.921, 7.841, 4.852], [0.056, 1.951, 6.26], [-0.16, 5.905, 6.252], [-7.706, 9.775, 6.16], [-7.745, 13.713, 6.19], [-3.901, 5.923, 6.349], [-3.902, 9.797, 6.232], [-5.719, 13.572, 7.466], [-2.126, 2.006, 7.557], [-5.834, 9.756, 7.634], [-5.933, 6.042, 7.684], [-9.322, 13.68, 7.978], [-1.967, 5.998, 7.879], [-9.436, 11.513, 8.906], [-6.102, 11.715, 8.904], [-0.051, 1.685, 9.01], [-1.724, 8.196, 9.202], [-6.09, 7.927, 9.206], [-1.826, 3.925, 9.297], [1.404, 4.041, 9.264], [-7.898, 14.662, 9.636], [-4.351, 7.077, 10.785], [-4.83, 11.416, 10.921], [1.068, 5.758, 10.994], [-1.701, 6.256, 10.939], [-10.331, 13.203, 11.144], [-7.667, 12.279, 11.083], [-3.748, 4.413, 11.322], [-9.624, 10.319, 11.37], [-0.39, 3.334, 11.702], [-2.966, 9.435, 11.739], [-6.3, 8.914, 11.808], [2.884, 3.855, 11.971], [-4.225, 6.809, 13.399], [-1.972, 4.802, 13.473], [-1.497, 7.868, 13.471], [-5.153, 11.778, 13.457], [-7.831, 10.616, 13.497], [0.744, 5.913, 13.533], [-7.359, 13.825, 13.545], [-10.012, 12.695, 13.586], [-0.429, 3.14, 15.143], [-6.31, 8.998, 15.128], [2.898, 3.692, 15.217], [-3.005, 9.554, 15.084], [-7.573, 12.214, 15.89], [-1.722, 6.355, 15.894], [-9.536, 10.255, 15.725], [-3.674, 4.384, 15.642], [1.054, 5.6, 16.203], [-4.807, 11.443, 16.146], [-10.368, 12.99, 16.228], [-4.487, 7.102, 16.122], [-1.556, 4.152, 17.61], [-7.398, 10.023, 17.606], [-7.751, 14.412, 17.617], [-1.871, 8.553, 17.602], [-0.731, 1.454, 18.086], [-6.603, 7.32, 18.035], [1.222, 3.417, 17.983], [-4.633, 9.269, 17.95], [-0.073, 6.647, 18.658], [-5.913, 12.5, 18.647], [-9.228, 11.925, 18.667], [-3.37, 6.055, 18.637], [0.959, 1.779, 20.3], [-4.913, 7.651, 20.286], [1.486, 5.044, 20.286], [-4.338, 10.892, 20.298], [-8.104, 14.73, 20.259], [-2.194, 8.824, 20.31], [-1.219, 3.874, 20.3], [-7.04, 9.699, 20.264], [-3.364, 6.075, 21.973], [-9.214, 11.906, 21.885], [-0.033, 6.653, 21.95], [-5.922, 12.524, 21.889], [1.237, 3.416, 22.604], [-4.604, 9.243, 22.622], [-0.776, 1.496, 22.524], [-6.564, 7.291, 22.575], [-1.867, 8.504, 23.026], [-7.794, 14.443, 22.899], [-1.517, 4.215, 22.986], [-7.334, 10.019, 22.921]]}}, {"contact_face": "(10-10)", "contact_strains_percent": [3.5, -1.5], "area_angstrom2": 92.2, "formula": "Ga22Ge52Hf42Si48", "electron_barrier_eV": 0.34, "hole_barrier_eV": 0.69, "interface_energy_J_per_m2": 0.49, "rough_electron_barriers_at_the_semiconductors_upper_and_lower_faces_from_the_field_in_its_middle_eV": [0.28, 0.4], "depth_of_the_deepest_atom_whose_bonding_differs_from_the_bulks_angstrom": 4.2, "k_mesh": [4, 2, 1], "largest_force_eV_per_angstrom": 0.047, "relaxation_settled": true, "thickest_mixed_layer_angstrom": 2.0, "contact_atoms": 64, "contact_atoms_over_3.6_angstrom_from_the_semiconductors": 36, "structure_from_the_learned_potential": {"lattice_angstrom": [[7.841, 0.0, 0.0], [0.0, 11.762, 0.0], [2.023, -2.591, 36.144]], "species": ["Hf", "Hf", "Hf", "Hf", "Ga", "Ga", "Ga", "Ga", "Ga", "Ga", "Ga", "Ga", "Hf", "Hf", "Hf", "Hf", "Hf", "Hf", "Hf", "Hf", "Ge", "Ge", "Ge", "Ge", "Si", "Hf", "Si", "Si", "Si", "Si", "Si", "Hf", "Ge", "Ge", "Ge", "Ge", "Ge", "Ge", "Si", "Si", "Si", "Si", "Si", "Si", "Ge", "Ge", "Ge", "Ge", "Ge", "Ge", "Si", "Si", "Si", "Si", "Si", "Si", "Ge", "Ge", "Ge", "Ge", "Ge", "Ge", "Si", "Si", "Si", "Si", "Si", "Si", "Ge", "Ge", "Ge", "Ge", "Ge", "Ge", "Si", "Si", "Si", "Si", "Si", "Si", "Ge", "Ge", "Ge", "Ge", "Ge", "Ge", "Si", "Si", "Si", "Si", "Si", "Si", "Ge", "Ge", "Ge", "Ge", "Ge", "Ge", "Si", "Si", "Si", "Si", "Si", "Si", "Ge", "Ge", "Ge", "Ge", "Ge", "Ge", "Si", "Si", "Si", "Si", "Si", "Si", "Hf", "Ge", "Ge", "Ge", "Hf", "Hf", "Ge", "Ga", "Ga", "Ge", "Hf", "Ge", "Hf", "Hf", "Hf", "Hf", "Hf", "Hf", "Hf", "Hf", "Ga", "Ga", "Ga", "Ga", "Ga", "Ga", "Ga", "Ga", "Hf", "Hf", "Hf", "Hf", "Hf", "Hf", "Hf", "Hf", "Ga", "Ga", "Ga", "Ga", "Hf", "Hf", "Hf", "Hf", "Hf", "Hf", "Hf", "Hf"], "cartesian_positions_angstrom": [[5.958, 8.242, -14.448], [5.897, 11.164, -14.412], [5.953, 5.299, -14.452], [5.957, 2.364, -14.408], [0.502, 6.837, -13.963], [3.588, 3.832, -13.944], [3.507, 9.678, -13.978], [0.484, 0.846, -13.944], [7.536, 9.896, -12.64], [4.407, 6.768, -12.71], [4.432, 0.912, -12.64], [7.448, 3.825, -12.538], [2.002, 5.336, -12.095], [2.02, 2.414, -12.071], [1.993, 8.253, -11.833], [2.103, 11.211, -11.912], [4.946, 9.519, -11.624], [6.942, 6.567, -11.569], [6.944, 0.971, -11.531], [4.924, 3.873, -11.397], [7.359, 8.878, -10.319], [3.908, 6.747, -10.298], [3.811, 1.329, -10.252], [2.754, 4.059, -9.804], [1.135, 1.122, -9.914], [7.854, 3.845, -9.826], [1.212, 6.374, -9.653], [3.166, 9.997, -9.755], [5.897, 1.941, -9.177], [5.946, 5.978, -9.123], [5.551, 9.807, -8.938], [0.846, 10.527, -8.722], [1.814, 8.02, -7.817], [5.982, 11.829, -7.647], [5.846, 3.949, -7.695], [5.776, 7.832, -7.528], [1.975, 3.299, -7.54], [2.189, 0.782, -7.56], [4.048, 0.03, -6.22], [3.911, 3.908, -6.248], [3.747, 7.819, -6.288], [0.133, 0.005, -6.258], [-0.019, 3.908, -6.276], [-0.032, 7.849, -6.258], [3.921, 1.96, -4.852], [3.921, 5.881, -4.852], [3.921, 9.802, -4.852], [0.0, 1.96, -4.852], [0.0, 5.881, -4.852], [0.0, 9.802, -4.852], [5.881, 9.802, -3.465], [5.881, 1.96, -3.465], [5.881, 5.881, -3.465], [1.96, 9.802, -3.465], [1.96, 1.96, -3.465], [1.96, 5.881, -3.465], [5.881, 0.0, -2.079], [5.881, 3.921, -2.079], [5.881, 7.841, -2.079], [1.96, 0.0, -2.079], [1.96, 3.921, -2.079], [1.96, 7.841, -2.079], [0.0, 7.841, -0.693], [0.0, 0.0, -0.693], [0.0, 3.921, -0.693], [3.921, 7.841, -0.693], [3.921, 0.0, -0.693], [3.921, 3.921, -0.693], [0.0, 9.802, 0.693], [0.0, 1.96, 0.693], [0.0, 5.881, 0.693], [3.921, 9.802, 0.693], [3.921, 1.96, 0.693], [3.921, 5.881, 0.693], [1.96, 5.881, 2.079], [1.96, 9.802, 2.079], [1.96, 1.96, 2.079], [5.881, 5.881, 2.079], [5.881, 9.802, 2.079], [5.881, 1.96, 2.079], [1.96, 7.841, 3.465], [1.96, 0.0, 3.465], [1.96, 3.921, 3.465], [5.881, 7.841, 3.465], [5.881, 0.0, 3.465], [5.881, 3.921, 3.465], [3.921, 3.921, 4.852], [3.921, 7.841, 4.852], [3.921, 0.0, 4.852], [7.841, 3.921, 4.852], [7.841, 7.841, 4.852], [7.841, 0.0, 4.852], [3.849, 5.889, 6.214], [3.935, 9.8, 6.283], [3.951, 1.956, 6.234], [7.809, 5.874, 6.166], [7.875, 9.806, 6.294], [7.86, 1.953, 6.276], [5.854, 5.809, 7.509], [1.863, 5.891, 7.579], [2.021, 1.955, 7.64], [5.878, 1.9, 7.675], [2.0, 9.828, 7.725], [5.899, 9.811, 7.712], [5.836, 7.689, 8.926], [1.982, 3.95, 8.95], [5.794, 3.92, 8.961], [1.778, 7.812, 9.024], [2.156, 0.057, 9.102], [5.978, 11.77, 9.181], [7.803, 4.022, 10.247], [3.734, 6.94, 10.232], [3.878, 4.578, 10.321], [0.199, 0.145, 10.484], [7.718, 7.728, 10.595], [4.055, 11.603, 10.699], [5.238, 9.024, 11.181], [0.292, 9.844, 11.778], [7.823, 2.303, 11.871], [0.291, 5.679, 11.94], [2.11, 7.583, 12.362], [5.875, 4.134, 12.452], [4.73, 1.509, 12.499], [3.126, 10.147, 12.518], [3.097, 3.796, 12.5], [4.803, 6.795, 12.579], [2.061, 0.98, 12.63], [6.066, 10.553, 13.159], [6.961, 7.098, 14.126], [1.021, 4.086, 14.18], [6.904, 1.281, 14.247], [1.13, 10.123, 14.364], [4.134, 8.612, 14.623], [3.949, 5.625, 14.779], [3.98, 2.683, 14.828], [4.02, 11.564, 14.879], [1.663, 7.213, 15.152], [6.357, 4.181, 15.209], [1.598, 1.218, 15.296], [6.426, 10.03, 15.501], [2.521, 9.994, 16.728], [2.459, 4.159, 16.686], [5.571, 7.104, 16.641], [5.584, 1.249, 16.734], [0.132, 11.53, 17.206], [0.135, 5.654, 17.009], [0.116, 8.562, 17.152], [0.092, 2.72, 17.116], [4.973, 10.062, 17.823], [4.967, 4.182, 17.731], [3.063, 7.125, 17.695], [3.072, 1.213, 17.765], [0.911, 7.099, 19.399], [0.922, 1.254, 19.439], [7.16, 10.051, 19.457], [7.157, 4.214, 19.385], [5.887, 7.11, 19.424], [5.911, 1.248, 19.462], [2.173, 10.033, 19.462], [2.165, 4.194, 19.437], [3.068, 7.109, 21.088], [3.086, 1.252, 21.128], [4.987, 10.05, 21.133], [4.987, 4.201, 21.066]]}, "structure_relaxed_in_r2scan": {"lattice_angstrom": [[7.841, 0.0, 0.0], [0.0, 11.762, 0.0], [2.002, -2.587, 36.163]], "species": ["Hf", "Hf", "Hf", "Hf", "Ga", "Ga", "Ga", "Ga", "Ga", "Ga", "Ga", "Ga", "Hf", "Hf", "Hf", "Hf", "Hf", "Hf", "Hf", "Hf", "Ge", "Ge", "Ge", "Ge", "Si", "Hf", "Si", "Si", "Si", "Si", "Si", "Hf", "Ge", "Ge", "Ge", "Ge", "Ge", "Ge", "Si", "Si", "Si", "Si", "Si", "Si", "Ge", "Ge", "Ge", "Ge", "Ge", "Ge", "Si", "Si", "Si", "Si", "Si", "Si", "Ge", "Ge", "Ge", "Ge", "Ge", "Ge", "Si", "Si", "Si", "Si", "Si", "Si", "Ge", "Ge", "Ge", "Ge", "Ge", "Ge", "Si", "Si", "Si", "Si", "Si", "Si", "Ge", "Ge", "Ge", "Ge", "Ge", "Ge", "Si", "Si", "Si", "Si", "Si", "Si", "Ge", "Ge", "Ge", "Ge", "Ge", "Ge", "Si", "Si", "Si", "Si", "Si", "Si", "Ge", "Ge", "Ge", "Ge", "Ge", "Ge", "Si", "Si", "Si", "Si", "Si", "Si", "Hf", "Ge", "Ge", "Ge", "Hf", "Hf", "Ge", "Ga", "Ga", "Ge", "Hf", "Ge", "Hf", "Hf", "Hf", "Hf", "Hf", "Hf", "Hf", "Hf", "Ga", "Ga", "Ga", "Ga", "Ga", "Ga", "Ga", "Ga", "Hf", "Hf", "Hf", "Hf", "Hf", "Hf", "Hf", "Hf", "Ga", "Ga", "Ga", "Ga", "Hf", "Hf", "Hf", "Hf", "Hf", "Hf", "Hf", "Hf"], "cartesian_positions_angstrom": [[6.006, 8.244, -14.458], [5.868, 11.162, -14.494], [5.985, 5.301, -14.467], [6.024, 2.37, -14.474], [0.529, 6.81, -14.003], [3.61, 3.819, -13.991], [3.531, 9.633, -13.999], [0.492, 0.789, -13.978], [7.509, 9.969, -12.664], [4.429, 6.771, -12.706], [4.474, 0.942, -12.669], [7.485, 3.822, -12.559], [2.022, 5.334, -12.122], [2.042, 2.381, -12.122], [1.965, 8.263, -11.91], [2.118, 11.179, -11.954], [4.953, 9.494, -11.637], [6.974, 6.564, -11.589], [6.986, 1.054, -11.554], [4.947, 3.842, -11.474], [7.409, 8.937, -10.39], [3.908, 6.787, -10.299], [3.871, 1.187, -10.292], [2.806, 3.959, -9.865], [1.242, 1.087, -9.943], [7.91, 3.88, -9.854], [1.271, 6.431, -9.703], [3.179, 9.99, -9.763], [5.927, 1.925, -9.18], [5.951, 5.976, -9.141], [5.611, 9.786, -8.972], [0.899, 10.472, -8.7], [1.797, 7.981, -7.798], [5.937, 11.813, -7.655], [5.871, 3.941, -7.705], [5.785, 7.826, -7.545], [1.999, 3.379, -7.531], [2.101, 0.859, -7.538], [3.978, 0.034, -6.236], [3.946, 3.916, -6.231], [3.755, 7.814, -6.292], [0.075, 0.012, -6.245], [-0.016, 3.916, -6.263], [-0.041, 7.835, -6.241], [3.921, 1.96, -4.852], [3.921, 5.881, -4.852], [3.921, 9.802, -4.852], [0.0, 1.96, -4.852], [0.0, 5.881, -4.852], [0.0, 9.802, -4.852], [5.881, 9.802, -3.465], [5.881, 1.96, -3.465], [5.881, 5.881, -3.465], [1.96, 9.802, -3.465], [1.96, 1.96, -3.465], [1.96, 5.881, -3.465], [5.881, 0.0, -2.079], [5.881, 3.921, -2.079], [5.881, 7.841, -2.079], [1.96, 0.0, -2.079], [1.96, 3.921, -2.079], [1.96, 7.841, -2.079], [0.0, 7.841, -0.693], [0.0, 0.0, -0.693], [0.0, 3.921, -0.693], [3.921, 7.841, -0.693], [3.921, 0.0, -0.693], [3.921, 3.921, -0.693], [0.0, 9.802, 0.693], [0.0, 1.96, 0.693], [0.0, 5.881, 0.693], [3.921, 9.802, 0.693], [3.921, 1.96, 0.693], [3.921, 5.881, 0.693], [1.96, 5.881, 2.079], [1.96, 9.802, 2.079], [1.96, 1.96, 2.079], [5.881, 5.881, 2.079], [5.881, 9.802, 2.079], [5.881, 1.96, 2.079], [1.96, 7.841, 3.465], [1.96, 0.0, 3.465], [1.96, 3.921, 3.465], [5.881, 7.841, 3.465], [5.881, 0.0, 3.465], [5.881, 3.921, 3.465], [3.921, 3.921, 4.852], [3.921, 7.841, 4.852], [3.921, 0.0, 4.852], [7.841, 3.921, 4.852], [7.841, 7.841, 4.852], [7.841, 0.0, 4.852], [3.856, 5.884, 6.215], [3.911, 9.794, 6.27], [3.949, 1.959, 6.234], [7.8, 5.874, 6.164], [7.862, 9.804, 6.285], [7.865, 1.959, 6.275], [5.853, 5.815, 7.522], [1.86, 5.86, 7.556], [2.024, 1.928, 7.647], [5.884, 1.946, 7.661], [1.978, 9.8, 7.712], [5.873, 9.816, 7.682], [5.77, 7.706, 8.926], [1.995, 3.93, 8.954], [5.815, 3.946, 9.003], [1.743, 7.765, 9.005], [2.155, 0.023, 9.112], [5.943, 11.785, 9.135], [7.837, 3.977, 10.29], [3.705, 6.984, 10.206], [3.871, 4.633, 10.311], [0.162, 0.014, 10.438], [7.72, 7.689, 10.589], [4.072, 11.609, 10.715], [5.241, 9.021, 11.219], [0.282, 9.759, 11.807], [7.756, 2.165, 11.815], [0.365, 5.657, 11.971], [2.187, 7.65, 12.373], [5.863, 4.16, 12.449], [4.773, 1.534, 12.602], [3.125, 10.212, 12.546], [3.121, 3.934, 12.558], [4.85, 6.794, 12.616], [2.123, 1.073, 12.656], [6.115, 10.619, 13.177], [6.992, 7.047, 14.19], [1.046, 4.096, 14.238], [6.94, 1.309, 14.301], [1.136, 10.163, 14.385], [4.168, 8.664, 14.629], [3.996, 5.668, 14.856], [3.971, 2.723, 14.896], [4.024, 11.587, 14.932], [1.683, 7.264, 15.152], [6.372, 4.177, 15.2], [1.611, 1.234, 15.302], [6.45, 10.062, 15.505], [2.529, 9.993, 16.745], [2.476, 4.208, 16.739], [5.576, 7.186, 16.692], [5.595, 1.256, 16.766], [0.156, 11.559, 17.257], [0.127, 5.683, 16.994], [0.141, 8.584, 17.204], [0.111, 2.747, 17.135], [4.974, 10.141, 17.816], [4.992, 4.24, 17.732], [3.073, 7.164, 17.708], [3.092, 1.278, 17.769], [0.943, 7.074, 19.405], [0.968, 1.302, 19.44], [7.122, 10.08, 19.454], [7.141, 4.234, 19.398], [5.917, 7.137, 19.438], [5.961, 1.29, 19.461], [2.15, 10.047, 19.466], [2.14, 4.205, 19.448], [3.074, 7.092, 21.117], [3.108, 1.248, 21.122], [4.977, 10.055, 21.134], [4.995, 4.199, 21.086]]}}], "notes_on_the_results": {"notes": ["in all of its cells the two crystals have mixed, so the interface isn't abrupt: the barrier there is that of the mixed layer found, and not of the contact's own crystal and face, and the interface energy includes the heat of that reaction, as far as this thin cell and short search let it go", "the search could add or remove atoms at the chemical potentials given, as if from a reservoir, and the interface energy includes what that gained; had the two crystals been their only source, with pure elements left over, the same cells would give 0.68 J/m², or less if those elements reacted in turn"]}, "run_times": ["structure search with the learned potential PET-MAD, 2 runs (164 to 181 atoms): 887 to 962 s each on 16 vCPUs (AMD EPYC).", "r²SCAN relaxation in our DFT code, 2 runs (164 to 181 atoms): 408 to 697 s each on 16 vCPUs (AMD EPYC).", "r²SCAN single point in our DFT code (181 atoms): 505 s on 60 vCPUs (AMD EPYC).", "r²SCAN single point in our DFT code (164 atoms): 243 s on 16 vCPUs (AMD EPYC)."]}